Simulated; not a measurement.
{"formula": "Sc5TaC4", "space_group": "C2/m", "property": "surface energy and work function", "of": {"face": "(0 0 1)", "terminations": ["Sc, with Sc at 1.19 Å and C at 1.65 Å beneath it as cut", "Sc, with C at 0.46 Å beneath it as cut"]}, "method": {"name": "r²SCAN on a slab", "program": "dft", "known_error": "In our r²SCAN tests, work functions were 0.2 eV too low on average and up to 0.7 (37 faces of 16 crystals), and five elements' mean surface energies within 21% of measurement; compounds' are untested."}, "notes": ["The surface stress is rough: in our test on one face of a metal, it went from 0.8 to 1.9 N/m with the mesh and the thickness.", "The cut breaks 34.4 Sc–Sc (3.26 to 3.51 Å), 8.6 Sc–C (2.35 Å) and 4.3 Sc–Ta (3.28 Å) bonds per nm², for the two new faces together.", "The slab's two sides differ, so its energy and stress are their means, and any pair of numbers is in the order of the terminations.", "The slab is bare and stoichiometric. A learned potential (PET-OMat) chose its cut and starting positions, from which r²SCAN relaxed it, with its middle held. A reconstruction may have been missed, and no other thickness was tried.", "The values leave out spin–orbit coupling."], "values": {"mean_surface_energy_J_per_m2": 1.69, "work_function_eV": [3.61, 3.12], "mean_tensile_surface_stress_averaged_over_directions_N_per_m": -0.2, "outer_atoms_move_out_from_slab_middle_A": [{"Sc": -0.25}, {"Sc": 0.06}]}, "structure": {"cell": {"a": 14.25, "b": 3.26, "c": 6.569, "beta": 103.22}, "sites": [["Sc", "2a", 0, 0, 0], ["Sc", "4i", 0.3334, 0, 0.6486], ["Sc", "4i", 0.3396, 0, 0.1857], ["Ta", "2c", 0, 0, 0.5], ["C", "4i", 0.1629, 0, 0.5848], ["C", "4i", 0.4994, 0, 0.7421]], "relaxed_in": "r²SCAN", "starting_structure": "a calculated one from the Alexandria database", "slab": {"atoms": 20, "thickness_A": 12.8, "surface_cell": {"a": 3.26, "b": 7.31, "gamma": 77.1}}}, "ground_state": {"method": "r²SCAN", "program": "dft", "energy_above_hull_meV_per_atom": 0, "magnetic_order": "none"}, "notes_on_the_results": {"notes": ["Another cut of this face gives 1.65 J/m²."]}, "run_times": {"this_property": ["The learned potential PET-OMat, first guess at the structure, which DFT may not use (10 atoms): 10 s on 4 vCPUs (AMD EPYC).", "The learned potential PET-OMat, screening and relaxations of candidate slabs, 3 runs (at most 112 atoms): from 54 s (1 face) to 3.8 min (17 faces) on 16 vCPUs (Intel Xeon), summing to 5.8 min.", "r²SCAN relaxation in a fixed cell, 5 runs (cell with vacuum): from 18 s (20 atoms, 72 k-points, 4 steps) to 1.9 min (60 atoms, 30 k-points, 6 steps) on 16 vCPUs, summing to 5.7 min.", "r²SCAN single point, 8 runs: from 19 s (20 atoms, 153 k-points, cell with vacuum) to 1.9 min (60 atoms, 63 k-points, cell with vacuum) on 16 vCPUs, summing to 6.8 min.", "r²SCAN single point, 2 runs (10 atoms): 3 s (1,530 k-points) and 3 s (1,547 k-points) on one H100 GPU.", "Together these used 4.9 vCPU-hours and 7 s of an H100.", "These runs were for 5 cuts of its faces together."]}}